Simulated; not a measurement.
{"formula": "CuAl2", "space_group": "I4/mcm", "property": "the elastic constants, and the bulk, shear and Young's moduli, in HSE06", "method": {"name": "small strains in HSE06, starting from the crystal as relaxed in HSE06", "program": "dft", "run_in": "HSE06", "as_run": ["The DFT code strained the relaxed crystal in HSE06. Its stresses are corrected for a coarse k-mesh by runs of r²SCAN. r²SCAN has next to no gap there, so that correction is rough."], "in_general": "The crystal is relaxed in HSE06, with D3 dispersion if its ground state is in HSE06+D3 or has layers, chains or molecules, and strained slightly along each independent direction, in its magnetic order. Each cell's atoms are relaxed on a coarse k-mesh, and r²SCAN's change of stress on a fine one corrects for that, except in magnetic, correlated or nearly gapless insulators. The moduli are Hill's means at 0 K. The DFT code relaxes the crystal and each strained cell's atoms, and gives the stresses. Our own scripts combine them and fit the constants.", "caveats": ["Those differ slightly, which adds to the error of any difference between the runs, and can by itself fail a check."]}, "caution": "Some of these results are doubtful; see the notes after them.", "values": {"bulk_modulus_in_HSE06_in_GPa": 103, "shear_modulus_in_HSE06_in_GPa": 35, "Young's_modulus_in_HSE06_in_GPa": 94}, "structure": {"cell": {"a": 6.09, "c": 4.764}, "sites": [["Cu", "4a", 0, 0, 0.25], ["Al", "8h", 0.1585, 0.6585, 0]], "relaxed_in": "HSE06", "starting_structure": "a measured one from the Crystallography Open Database"}, "notes_on_the_results": {"notes": ["The DFT code strained the relaxed crystal in HSE06. Its stresses are corrected for a coarse k-mesh by runs of r²SCAN. r²SCAN has next to no gap there, so that correction is rough.", "Elastic constants in GPa (atoms relaxed under strains of about 2%, x along a and y in the plane of a and b): C₁₁ = 195, C₁₂ = 58.3, C₁₃ = 53.1, C₃₃ = 210, C₄₄ = 12.7, C₆₆ = 55.8.", "A polycrystal, by Hill's mean: bulk modulus 103 GPa, shear modulus 35.0 GPa, Young's modulus 94.3 GPa, Poisson's ratio 0.35. The crystal is so anisotropic that the mean is only a rough guide, since Reuss's and Voigt's bounds put the shear modulus between 24.7 and 45.3 GPa.", "With 343 k-points on the coarse mesh in place of 216, the bulk and shear moduli are 103 and 37.4 GPa, and single strains' stiffnesses move by up to 37%.", "Held at the hybrid's lattice and not its own, and with its atoms relaxed, r²SCAN gives a bulk modulus of 103 GPa and a shear modulus of 40.9 GPa."], "on_the_method": {"caveats": ["With 343 k-points on the coarse mesh in place of 216, the bulk and shear moduli are 103 and 37.4 GPa, and single strains' stiffnesses move by up to 37%."]}}, "run_times": {"this_calculation": ["r²SCAN relaxation in a fixed cell for the elastic constants, 5 runs (6 atoms, 14×14×14 k-mesh): from 8 s (2 steps) to 91 s (4 steps) on 16 vCPUs, summing to 2.9 min.", "HSE06 relaxation in a fixed cell for the elastic constants, 4 runs (6 atoms, 6×6×6 k-mesh, 4 steps): 76 s to 1.9 min each on 16 vCPUs, summing to 6.3 min.", "r²SCAN single point for the elastic constants, 8 runs (6 atoms): from 4 s (6×6×6 k-mesh) to 6 s (7×7×7 k-mesh) on 4 vCPUs (Intel Xeon), summing to 41 s.", "r²SCAN single point for the elastic constants, 4 runs (6 atoms, 14×14×14 k-mesh): 4 to 10 s each on 16 vCPUs, summing to 30 s.", "HSE06 single point for the elastic constants, 4 runs (6 atoms, 7×7×7 k-mesh): 37 s to 3.5 min each on 16 vCPUs, summing to 5.8 min.", "Together these used 4.2 vCPU-hours."]}}